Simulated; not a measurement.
{"formula": "C16H15FN2Pd", "space_group": "C2/c", "property": "spin–orbit splittings at the band edges", "method": {"name": "r²SCAN with spin–orbit coupling", "program": "dft", "known_error": "In our tests on 11 semiconductors with no atom heavier than tellurium, r²SCAN's split-off energies were typically 5% under the measured ones (in Carrier and Wei, arXiv:cond-mat/0403409), while its gaps are usually too narrow, and its spin splittings have had only one test against measurement (Sakano et al., arXiv:1205.3005)."}, "notes": ["The bands, and so the gap, were made self-consistent with spin–orbit coupling, with no atom moved.", "The crystal has an inversion, which with time reversal keeps every level twofold, so no band's spins are split.", "Coordinates of k are in the reciprocal axes of the conventional cell.", "The remaining notes are on the crystal's structure and ground state.", "In a crystal of molecules, the gap in r²SCAN+rVV10 was typically 35 to 45% narrower than by G₀W₀ in our tests."], "values": {"r²SCAN_gap_without_the_coupling_eV": 2.7, "r²SCAN_gap_with_the_coupling_eV": 2.67, "valence_top_at": "zone-boundary point k = (0.5, 0.5, 0)", "conduction_bottom_at": "near k = (1, 0.17, 0)", "valence_spin_splitting_meV": 0, "valence_spin_splitting_coefficient_α_eV_Å": 0, "conduction_spin_splitting_meV": 0, "conduction_spin_splitting_coefficient_α_eV_Å": 0}, "structure": {"cell": {"a": 17.02, "b": 9.924, "c": 9.208, "beta": 117.32}, "sites": [["N", "8f", 0.1337, 0.0831, 0.3314], ["H", "4e", 0, 0.4896, 0.25], ["H", "8f", -0.0033, 0.3817, 0.5136], ["H", "8f", 0.004, 0.136, 0.5193], ["H", "8f", 0.1223, 0.2541, 0.1967], ["H", "8f", 0.1133, 0.3871, 0.4992], ["H", "8f", 0.1568, 0.085, 0.977], ["H", "8f", 0.1792, 0.4272, 0.9077], ["H", "8f", 0.2153, 0.2253, 0.7103], ["Pd", "4e", 0, 0.0816, 0.25], ["C", "4e", 0, 0.5992, 0.25], ["C", "4e", 0, 0.8836, 0.25], ["C", "8f", -0.0008, 0.3292, 0.6192], ["C", "8f", 0.0016, 0.1888, 0.6212], ["C", "8f", 0.1689, 0.182, 0.2798], ["C", "8f", 0.1882, 0.007, 0.9399], ["C", "8f", 0.1843, 0.3983, 0.5513], ["C", "8f", 0.2209, 0.4998, -0.0018], ["C", "8f", 0.2408, 0.3071, 0.6661], ["F", "4e", 0, 0.2895, 0.25]], "relaxed_in": "r²SCAN+rVV10", "starting_structure": "a measured one from the Crystallography Open Database"}, "ground_state": {"method": "r²SCAN+rVV10", "program": "dft", "energy_above_hull_meV_per_atom": 224, "magnetic_order": "none"}, "notes_on_the_results": {"notes": ["Without the coupling, neither edge is a threefold level that lies clear of the other bands, so no split-off energy is given.", "The remaining notes are on the crystal's structure and ground state.", "Its volume ends 6% smaller than in the measured structure from which it began. The calculation leaves out thermal and zero-point expansion."]}, "run_times": {"this_property": ["r²SCAN single point, 2 runs (70 atoms): 10 s (16 k-points) and 13 s (60 k-points) on 16 vCPUs.", "r²SCAN single point with band energies, 2 runs (70 atoms, 16 k-points): 15 s (bands at 53 k-points) and 18 s (bands at 35 k-points) on 16 vCPUs.", "r²SCAN+SOC single point with band energies (70 atoms, 16 k-points, with a search for the band edges over many further k-points): 62 s on 16 vCPUs (Intel Xeon).", "Together these used 31 vCPU-minutes."]}}